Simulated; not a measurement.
{"formula": "C16H12ClNO2S", "space_group": "Cc", "property": "band gap", "method": {"name": "HSE06, without phonons or spin–orbit coupling, but for the values that name the coupling", "program": "dft", "known_error": ""}, "notes": ["HSE06's band edges were sought on its k-mesh, at points where the ground state's bands lie at or near their edges, and where its own levels pointed to a narrower gap. So a place that symmetry doesn't fix is usually taken from those bands, and is only rough.", "Coordinates of k are in the reciprocal axes of the conventional cell."], "values": {"band_gap_eV": 2.13, "gap_type": "indirect", "valence_top_at": "zone-boundary point k = (0.5, 0.5, 0)", "conduction_bottom_at": "zone-boundary point k = (1, 0, 0)", "least_direct_gap_eV": 2.27, "least_direct_gap_at": "near k = (0, 0.4, 0)", "band_gap_with_spin_orbit_eV": 2.13}, "structure": {"cell": {"a": 23.927, "b": 4.102, "c": 13.991, "beta": 89.79}, "sites": [["C", "4a", 0, 0.0142, 0], ["C", "4a", 0.005, 0.2313, 0.6564], ["C", "4a", 0.0295, 0.1648, 0.5676], ["C", "4a", 0.0352, 0.425, 0.7273], ["C", "4a", 0.0866, 0.2821, 0.5441], ["C", "4a", 0.0927, 0.4434, 0.2017], ["C", "4a", 0.1156, 0.4758, 0.6141], ["C", "4a", 0.1661, 0.0946, 0.2833], ["C", "4a", 0.2124, 0.3217, 0.3201], ["C", "4a", 0.2643, 0.144, 0.3462], ["C", "4a", 0.2801, 0.0375, 0.4349], ["C", "4a", 0.3327, 0.1205, 0.9353], ["C", "4a", 0.357, 0.133, 0.8466], ["C", "4a", 0.4221, 0.4409, 0.6095], ["C", "4a", 0.4465, 0.3744, 0.5209], ["C", "4a", 0.4513, 0.3811, 0.1772], ["H", "4a", 0.0193, 0.0671, 0.9316], ["H", "4a", 0.0893, 0.2647, 0.3328], ["H", "4a", 0.1585, 0.0932, 0.8368], ["H", "4a", 0.1786, -0.0214, 0.2166], ["H", "4a", 0.1967, 0.4437, 0.3841], ["H", "4a", 0.2213, 0.4936, 0.7661], ["H", "4a", 0.2546, 0.0791, 0.4978], ["H", "4a", 0.3522, 0.2198, 0.9986], ["H", "4a", 0.3801, 0.355, 0.6252], ["H", "4a", 0.3971, 0.2331, 0.8266], ["H", "4a", 0.4237, 0.2352, 0.468], ["H", "4a", 0.4331, 0.3237, 0.2463], ["O", "4a", 0.0158, 0.4878, 0.8062], ["O", "4a", 0.108, 0.2126, 0.4664], ["N", "4a", 0.113, 0.2601, 0.2719], ["S", "4a", 0.3149, 0.0468, 0.2627], ["Cl", "4a", 0.182, 0.402, 0.0793]], "relaxed_in": "r²SCAN+rVV10", "starting_structure": "a measured one from the Crystallography Open Database"}, "ground_state": {"method": "r²SCAN+rVV10", "program": "dft", "energy_above_hull_meV_per_atom": 259, "band_gap_eV": 1.42, "magnetic_order": "none"}, "notes_on_the_results": {"notes": ["Spin–orbit coupling doesn't change the gap in r²SCAN on this structure, and so is taken not to change HSE06's."]}, "run_times": {"this_property": ["HSE06 single point with band energies (66 atoms, 20 k-points, bands at 3 k-points): 62 s on 32 vCPUs (Intel Xeon).", "r²SCAN single point, 2 runs (66 atoms): 26 s (20 k-points) and 40 s (81 k-points) on 16 vCPUs (Intel Xeon).", "r²SCAN single point with band energies, 2 runs (66 atoms, 20 k-points): 42 s (bands at 27 k-points) and 53 s (bands at 31 k-points) on 16 vCPUs (Intel Xeon).", "r²SCAN+SOC single point with band energies (66 atoms, 20 k-points, with a search for the band edges over many further k-points): 6.2 min on 16 vCPUs (Intel Xeon).", "Together these used 2.9 vCPU-hours.", "Of these, the runs added for a study of the band edges with spin–orbit coupling (methods run: r²SCAN, r²SCAN+SOC) used 2.4 vCPU-hours.", "A calculation may also rest on runs that weren't added for it."]}}